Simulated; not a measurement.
{"formula": "BiMnPtO6", "space_group": "P4_2nm", "property": "Bader charges", "method": {"name": "r²SCAN, with Bader's analysis of the density", "program": "our DFT code", "known_error": "In our tests on over 100 crystals, our DFT code's and VASP's mean charges of an element differed by 0.01 e in the median, and by about 0.3 e at most, in perchlorates, where our DFT code's match a calculation with all the electrons."}, "notes": ["A Bader charge is not an oxidation state: in a salt it's usually smaller, and in an alloy it also counts how the atoms share the space.", "Our own script averages the atoms' charges, and gives any maximum of the density on a bond between two like atoms of a non-metal or metalloid to those atoms.", "Electrons between the atoms, as in an electride, count as an atom's unless the density has a maximum there.", "The values leave out spin–orbit coupling.", "The remaining notes are on the crystal's structure and ground state.", "Without a U, r²SCAN can turn an insulating oxide or halide with moments into a metal.", "r²SCAN can give a metal moments that are too large, or that the real one lacks, and can choose the wrong order."], "values": {"mean_charges_e": {"Bi": 2.47, "Mn": 1.94, "Pt": 1.68, "O": -1.02}, "mean_basin_volumes_Å3": {"Bi": 13.5, "Mn": 7.4, "Pt": 12.7, "O": 11.9}}, "structure": {"cell": {"a": 4.69, "c": 9.513}, "sites": [["Bi", "2a", 0, 0, 0], ["Mn", "2a", 0, 0, 0.3315], ["Pt", "2a", 0, 0, 0.6675], ["O", "4c", 0.1768, 0.1768, 0.4935], ["O", "4c", 0.2023, 0.2023, 0.8247], ["O", "4c", 0.1973, 0.1973, 0.1783]], "relaxed_in": "r²SCAN", "starting_structure": "a calculated one from the Alexandria database"}, "ground_state": {"method": "r²SCAN", "program": "our DFT code", "energy_above_hull_meV_per_atom": 140, "magnetic_order": "antiferromagnetic"}, "run_times": {"this_property": ["Our DFT code, r²SCAN single point with Bader charges (36 atoms, 243 k-points, spin-polarised): 70 s on 16 vCPUs (AMD EPYC)."]}}